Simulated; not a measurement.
{"formula": "YAg2BiS4", "space_group": "P2/m", "property": "band gap", "method": {"name": "HSE06, without phonons or spin–orbit coupling, but for the values that name the coupling", "program": "dft", "known_error": "In our tests on 56 compounds of Tl, Pb or Bi, HSE06 without spin–orbit coupling missed the measured gap by 0.5 eV on average, and was usually too wide."}, "notes": ["The change that spin–orbit coupling makes to the gap is from HSE06 made self-consistent with it.", "In our tests on 16 gaps under 4 eV, HSE06 with the coupling was 0.2 eV narrower than measured on average, and it can be 1 eV narrower in an ionic crystal.", "Coordinates of k are in the reciprocal axes of the conventional cell."], "values": {"band_gap_eV": 1.34, "gap_type": "indirect", "valence_top_at": "zone-boundary point k = (0, 0.5, 0)", "conduction_bottom_at": "zone-boundary point k = (0, 0, 0.5)", "least_direct_gap_eV": 2.08, "least_direct_gap_at": "zone-boundary point k = (0, 0, 0.5)", "band_gap_with_spin_orbit_eV": 1.04, "least_direct_gap_with_spin_orbit_eV": 1.8}, "structure": {"cell": {"a": 6.665, "b": 4.013, "c": 6.997, "beta": 110.72}, "sites": [["Ag", "1a", 0, 0, 0], ["Ag", "1f", 0, 0.5, 0.5], ["Y", "1e", 0.5, 0.5, 0], ["Bi", "1g", 0.5, 0, 0.5], ["S", "2m", 0.2561, 0, 0.756], ["S", "2n", 0.2485, 0.5, 0.2413]], "relaxed_in": "r²SCAN", "starting_structure": "a calculated one from the Alexandria database"}, "ground_state": {"method": "r²SCAN", "program": "dft", "energy_above_hull_meV_per_atom": 26, "band_gap_eV": 1.0, "band_gap_with_spin_orbit_eV": 0.74, "magnetic_order": "none"}, "run_times": {"this_property": ["HSE06 single point with band energies (8 atoms, 96 k-points, bands at 7 k-points): 25 s on 16 vCPUs (AMD EPYC).", "HSE06 single point (8 atoms, 24 k-points): 8 s on 16 vCPUs (AMD EPYC).", "HSE06+SOC single point (8 atoms, 24 k-points): 34 s on 16 vCPUs (AMD EPYC).", "Together these used 18 vCPU-minutes."]}}